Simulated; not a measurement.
{"material": "Nb₃Pb on GaN(0001)", "family": "contacts to nitride semiconductors", "design": {"semiconductor": "GaN", "face": "(0001)", "contact": "Nb3Pb"}, "name": "Nb₃Pb on GaN(0001)", "semiconductor": "GaN", "semiconductor_face": "(0001)", "contact": "Nb3Pb", "contact_structure": "relaxed from COD 1523834", "contact_space_group": "Pm-3n", "spin": "none, so any magnetic order is left out", "terminating_element": null, "segregated_element": null, "method": "Periodic cells of alternating semiconductor and contact, each with two interfaces and its own orientation of the contact, which takes the strain. The learned potential PET-MAD chose each cell's endings and arrangement. Our DFT code then relaxed all but the semiconductor's middle in r²SCAN (PAW, 480 eV). A barrier joins r²SCAN's Fermi level to the bulk's HSE06 band edges through the electrostatic potential in that middle, with spin–orbit coupling in the valence edge. It is the named face's, and the interface energy is the mean of that face's and the opposite one's. The interface energy is against the bulk semiconductor and the strained contact, whose strain energy is the learned potential's, at the chemical potentials given, which are in the middle of any range that is left free, and against the pure element for any added atoms. That with no reservoir has each cell at the potentials that favour it least, of those that the two crystals allow. A relaxation has settled once its forces are under 0.12 eV/Å and the next step promises under 0.03 eV, or once they are under 0.35 eV/Å and two steps have gained under 0.03 eV.", "check_against_measurements": {"summary": "This method failed its comparison with measurements on such contacts. Against published electron barriers of 13 contacts on GaN and AlN, it was 1.16 eV off (root mean square), though studies of n-type and p-type layers differ by more than that among themselves. Within one study, the difference between two contacts was 1.00 eV off, which is worse than the 0.42 eV of predicting none. AlGaN₂, BN, most compounds and interface energies are unchecked. That comparison came before the search was made to favour stoichiometric faces, and a rerun of most of its cases was still worse than predicting none. The calculated gaps of GaN and AlN are 3.15 and 5.61 eV, against a measured 3.43 (Liu et al., MRS Proceedings) and 6.02 (Physical Review B 82, 075208, 2010). So these values are this method's, and aren't known to be a real contact's.", "properties": {}}, "notes": ["with one cell, the barrier is that of the arrangement found, and another search could give a different one", "on this polar face the barrier is rough, as the potential's slope in the semiconductor's middle is followed in a straight line to the face", "every interface is clean and at 0 K; the search lets the outer 3 to 4 Å of each crystal mix, which for a reactive metal can take up most or all of the contact, as that may be only 11 Å thick", "the search is short and can miss the lowest arrangement, and the barriers have no image lowering or band bending", "the k-mesh is shifted to leave out the zone's centre, so states at a band's very edge aren't sampled; a negative barrier means that the Fermi level lies in the band, and its size is rough", "VASP supplied the band edges' small steps from the k-mesh to the true extrema, and the spin–orbit shift", "in choosing the cells, any more or less N than a stoichiometric face has was priced at whichever end of the semiconductor's range of chemical potentials favours it least", "the search could add or remove outer atoms, so the element that meets the contact needn't be the one that usually ends this face"], "caution": "Some of these results are doubtful; see the notes after them.", "electron_barrier_eV": 0.79, "hole_barrier_eV": 2.36, "hse06_band_gap_eV": 3.15, "interface_energy_J_per_m2": 0.22, "interface_energy_with_no_reservoir_J_per_m2": 0.92, "values_are": "means over the cells", "cells_without_a_result": 0, "barrier_standard_error_eV": 0.27, "barrier_standard_error_is": "from the 0.27 eV by which such a contact's cells usually scatter", "chemical_potentials_against_the_elements_eV": {"Ga": -0.65, "N": -0.65, "Nb": 0.03, "Pb": 0.03}, "cells": [{"contact_face": "(210)", "contact_strains_percent": [6.6, 3.2], "area_angstrom2": 70.4, "formula": "Ga64N73Nb37Pb11", "electron_barrier_eV": 0.79, "hole_barrier_eV": 2.36, "interface_energy_J_per_m2": 0.22, "rough_electron_barrier_at_the_opposite_face_eV": 0.79, "k_mesh": [6, 2, 1], "largest_force_eV_per_angstrom": 0.119, "relaxation_settled": true, "thickest_mixed_layer_angstrom": 1.4, "contact_atoms": 48, "contact_atoms_over_3.6_angstrom_from_the_semiconductors": 23, "structure_from_the_learned_potential": {"lattice_angstrom": [[0.0, 5.523, 0.0], [-12.754, 0.0, 0.0], [-6.462, -2.372, 35.643]], "species": ["Nb", "Nb", "Nb", "Pb", "Nb", "Nb", "Pb", "N", "Nb", "Pb", "Nb", "Nb", "Nb", "Nb", "Nb", "N", "N", "N", "N", "N", "N", "N", "N", "Ga", "Ga", "Ga", "Ga", "Ga", "Ga", "Ga", "Ga", "N", "N", "N", "N", "N", "N", "N", "N", "Ga", "Ga", "Ga", "Ga", "Ga", "Ga", "Ga", "Ga", "N", "N", "N", "N", "N", "N", "N", "N", "Ga", "Ga", "Ga", "Ga", "Ga", "Ga", "Ga", "Ga", "N", "N", "N", "N", "N", "N", "N", "N", "Ga", "Ga", "Ga", "Ga", "Ga", "Ga", "Ga", "Ga", "N", "N", "N", "N", "N", "N", "N", "N", "Ga", "Ga", "Ga", "Ga", "Ga", "Ga", "Ga", "Ga", "N", "N", "N", "N", "N", "N", "N", "N", "Ga", "Ga", "Ga", "Ga", "Ga", "Ga", "Ga", "Ga", "N", "N", "N", "N", "N", "N", "N", "N", "Ga", "Ga", "Ga", "Ga", "Ga", "Ga", "Ga", "Ga", "N", "N", "Ga", "N", "N", "N", "N", "Ga", "Ga", "Ga", "Ga", "Ga", "N", "Ga", "Ga", "N", "N", "N", "N", "N", "Nb", "N", "N", "N", "Nb", "Nb", "Nb", "Nb", "Nb", "Nb", "Pb", "N", "Pb", "Nb", "Pb", "Nb", "Nb", "Nb", "Nb", "Nb", "Pb", "Nb", "Nb", "Pb", "Nb", "Nb", "Nb", "Nb", "Pb", "Nb", "Nb", "Pb", "Nb", "Nb", "Nb", "Nb", "Pb", "Nb"], "cartesian_positions_angstrom": [[-6.456, 3.597, -15.194], [-6.608, 0.777, -15.136], [-3.331, 2.042, -15.033], [-0.277, 1.938, -15.134], [-9.908, 2.074, -14.843], [-11.755, 4.807, -14.388], [-3.942, 4.766, -13.882], [-10.471, 3.578, -13.351], [-9.272, 5.238, -12.989], [-7.726, 2.423, -12.874], [-4.796, 1.991, -12.781], [-1.434, 3.078, -12.699], [-1.462, 0.449, -12.613], [-6.449, 5.25, -12.562], [-11.549, 2.076, -12.565], [-9.585, 5.487, -10.878], [-0.074, 0.093, -10.817], [-4.762, 2.725, -10.771], [-3.053, 0.056, -10.778], [-11.201, 2.705, -10.645], [-1.603, 2.829, -10.652], [-6.357, 5.484, -10.567], [-7.978, 2.715, -10.571], [-11.226, 4.621, -10.208], [-4.645, 4.588, -10.123], [-9.57, 1.787, -10.054], [-3.171, 1.838, -10.042], [-8.024, 4.561, -10.021], [-6.351, 1.848, -9.994], [-0.06, 1.845, -9.953], [-1.572, 4.649, -9.963], [-11.173, 4.615, -8.206], [-4.742, 4.598, -8.157], [-9.577, 1.82, -8.115], [-3.183, 1.848, -8.103], [-7.99, 4.602, -8.098], [-6.356, 1.845, -8.072], [-0.014, 1.843, -8.054], [-1.578, 4.61, -8.056], [-6.358, 5.507, -7.483], [-11.154, 2.785, -7.483], [-7.977, 2.747, -7.456], [-4.768, 2.776, -7.447], [-9.59, 5.512, -7.461], [-3.188, 0.011, -7.441], [-12.727, 5.518, -7.435], [-1.605, 2.766, -7.419], [-9.571, -0.004, -5.52], [-11.156, 2.77, -5.532], [-6.372, -0.008, -5.531], [-7.974, 2.756, -5.516], [-3.19, 0.004, -5.506], [-4.78, 2.766, -5.509], [0.01, -0.0, -5.502], [-1.596, 2.764, -5.491], [-11.154, 4.599, -4.855], [0.009, 1.846, -4.864], [-7.969, 4.6, -4.87], [-9.568, 1.84, -4.868], [-4.784, 4.604, -4.859], [-6.376, 1.835, -4.87], [-1.592, 4.609, -4.858], [-3.191, 1.844, -4.854], [-11.16, 4.602, -2.917], [0.0, 1.841, -2.917], [-7.971, 4.602, -2.917], [-9.565, 1.841, -2.917], [-4.783, 4.602, -2.917], [-6.377, 1.841, -2.917], [-1.594, 4.602, -2.917], [-3.188, 1.841, -2.917], [-9.565, 0.0, -2.277], [-11.16, 2.761, -2.277], [-6.377, 0.0, -2.277], [-7.971, 2.761, -2.277], [-3.188, 0.0, -2.277], [-4.783, 2.761, -2.277], [0.0, 0.0, -2.277], [-1.594, 2.761, -2.277], [-9.565, 0.0, -0.32], [-11.16, 2.761, -0.32], [-6.377, 0.0, -0.32], [-7.971, 2.761, -0.32], [-3.188, 0.0, -0.32], [-4.783, 2.761, -0.32], [0.0, 0.0, -0.32], [-1.594, 2.761, -0.32], [-11.16, 4.602, 0.32], [0.0, 1.841, 0.32], [-7.971, 4.602, 0.32], [-9.565, 1.841, 0.32], [-4.783, 4.602, 0.32], [-6.377, 1.841, 0.32], [-1.594, 4.602, 0.32], [-3.188, 1.841, 0.32], [-11.16, 4.602, 2.277], [0.0, 1.841, 2.277], [-7.971, 4.602, 2.277], [-9.565, 1.841, 2.277], [-4.783, 4.602, 2.277], [-6.377, 1.841, 2.277], [-1.594, 4.602, 2.277], [-3.188, 1.841, 2.277], [-9.565, 0.0, 2.917], [-11.16, 2.761, 2.917], [-6.377, 0.0, 2.917], [-7.971, 2.761, 2.917], [-3.188, 0.0, 2.917], [-4.783, 2.761, 2.917], [0.0, 0.0, 2.917], [-1.594, 2.761, 2.917], [-9.567, -0.022, 4.892], [-11.148, 2.748, 4.899], [-6.394, 0.015, 4.875], [-7.971, 2.755, 4.9], [-3.19, 0.014, 4.878], [-4.796, 2.778, 4.877], [0.011, -0.026, 4.902], [-1.593, 2.775, 4.867], [-11.136, 4.58, 5.521], [-0.01, 1.834, 5.437], [-7.961, 4.599, 5.526], [-9.548, 1.809, 5.516], [-4.804, 4.628, 5.487], [-6.37, 1.842, 5.532], [-1.615, 4.608, 5.489], [-3.197, 1.868, 5.474], [-0.044, 1.8, 7.389], [-4.81, 4.672, 7.424], [-11.207, 2.614, 8.044], [-3.181, 1.909, 7.408], [-7.948, 4.594, 7.489], [-6.344, 1.852, 7.526], [-1.622, 4.623, 7.509], [-12.763, 5.507, 7.949], [-4.764, 2.848, 8.063], [-3.238, 0.079, 8.047], [-7.958, 2.749, 8.09], [-1.582, 2.765, 8.07], [-9.558, 1.766, 7.484], [-6.383, 0.016, 8.198], [-9.484, 5.482, 8.24], [-11.146, 4.545, 7.613], [-4.42, 3.335, 9.932], [-3.486, 0.524, 9.918], [-8.132, 2.654, 9.991], [-1.363, 2.702, 9.983], [-10.063, 3.293, 10.594], [-6.453, 5.476, 10.176], [-11.38, 1.974, 9.925], [-9.22, 5.268, 10.252], [-3.039, 2.241, 10.766], [-4.715, 4.962, 10.982], [-10.906, 0.458, 11.19], [-7.866, 1.182, 11.323], [-7.539, 4.031, 11.448], [-0.118, 2.673, 11.59], [-1.252, 5.349, 11.462], [-11.282, 4.026, 12.089], [-5.306, 2.339, 12.7], [-10.273, 2.422, 13.184], [-8.852, 5.307, 13.787], [-5.78, 5.142, 13.743], [-2.729, 3.862, 13.618], [-12.015, 5.174, 13.706], [-2.703, 1.135, 13.665], [-7.739, 2.556, 14.259], [-0.189, 2.44, 14.718], [-5.229, 2.499, 15.624], [-0.878, 5.226, 15.938], [-3.917, 5.253, 16.034], [-10.375, 3.856, 15.957], [-10.39, 1.142, 15.974], [-6.974, 5.223, 16.101], [-2.665, 2.495, 16.511], [-7.829, 2.46, 17.18], [-0.222, 2.484, 17.733], [-8.631, 5.22, 18.263], [-11.687, 5.231, 18.224], [-5.25, 3.839, 18.331], [-5.257, 1.122, 18.386], [-2.057, 5.282, 18.377], [-10.432, 2.467, 18.766], [-2.792, 2.521, 19.509], [-7.97, 2.359, 20.109]]}, "structure_relaxed_in_r2scan": {"lattice_angstrom": [[0.0, 5.523, 0.0], [-12.754, 0.0, 0.0], [-6.62, -2.239, 35.654]], "species": ["Nb", "Nb", "Nb", "Pb", "Nb", "Nb", "Pb", "N", "Nb", "Pb", "Nb", "Nb", "Nb", "Nb", "Nb", "N", "N", "N", "N", "N", "N", "N", "N", "Ga", "Ga", "Ga", "Ga", "Ga", "Ga", "Ga", "Ga", "N", "N", "N", "N", "N", "N", "N", "N", "Ga", "Ga", "Ga", "Ga", "Ga", "Ga", "Ga", "Ga", "N", "N", "N", "N", "N", "N", "N", "N", "Ga", "Ga", "Ga", "Ga", "Ga", "Ga", "Ga", "Ga", "N", "N", "N", "N", "N", "N", "N", "N", "Ga", "Ga", "Ga", "Ga", "Ga", "Ga", "Ga", "Ga", "N", "N", "N", "N", "N", "N", "N", "N", "Ga", "Ga", "Ga", "Ga", "Ga", "Ga", "Ga", "Ga", "N", "N", "N", "N", "N", "N", "N", "N", "Ga", "Ga", "Ga", "Ga", "Ga", "Ga", "Ga", "Ga", "N", "N", "N", "N", "N", "N", "N", "N", "Ga", "Ga", "Ga", "Ga", "Ga", "Ga", "Ga", "Ga", "N", "N", "Ga", "N", "N", "N", "N", "Ga", "Ga", "Ga", "Ga", "Ga", "N", "Ga", "Ga", "N", "N", "N", "N", "N", "Nb", "N", "N", "N", "Nb", "Nb", "Nb", "Nb", "Nb", "Nb", "Pb", "N", "Pb", "Nb", "Pb", "Nb", "Nb", "Nb", "Nb", "Nb", "Pb", "Nb", "Nb", "Pb", "Nb", "Nb", "Nb", "Nb", "Pb", "Nb", "Nb", "Pb", "Nb", "Nb", "Nb", "Nb", "Pb", "Nb"], "cartesian_positions_angstrom": [[-6.441, 3.425, -15.179], [-6.454, 0.586, -15.185], [-3.254, 1.912, -15.018], [-0.192, 1.85, -15.126], [-9.809, 1.99, -14.831], [-11.716, 4.638, -14.36], [-3.875, 4.645, -13.979], [-10.352, 3.532, -13.292], [-9.102, 5.118, -13.052], [-7.622, 2.214, -12.85], [-4.672, 1.777, -12.748], [-1.372, 3.057, -12.721], [-1.366, 0.381, -12.678], [-6.317, 5.14, -12.503], [-11.464, 2.04, -12.592], [-9.57, 5.483, -10.889], [-0.066, 0.085, -10.784], [-4.769, 2.725, -10.759], [-3.093, 0.064, -10.766], [-11.185, 2.701, -10.646], [-1.609, 2.819, -10.669], [-6.362, 5.484, -10.506], [-7.967, 2.714, -10.564], [-11.202, 4.614, -10.227], [-4.65, 4.58, -10.096], [-9.555, 1.774, -10.071], [-3.175, 1.845, -10.039], [-8.03, 4.562, -10.045], [-6.351, 1.844, -9.983], [-0.049, 1.848, -9.977], [-1.586, 4.651, -10.002], [-11.169, 4.614, -8.198], [-4.749, 4.597, -8.124], [-9.577, 1.817, -8.11], [-3.184, 1.85, -8.086], [-7.994, 4.595, -8.089], [-6.358, 1.846, -8.046], [-0.015, 1.847, -8.056], [-1.584, 4.61, -8.066], [-6.37, 5.504, -7.486], [-11.154, 2.783, -7.497], [-7.982, 2.747, -7.464], [-4.77, 2.772, -7.439], [-9.59, 5.509, -7.469], [-3.184, 0.01, -7.447], [-12.731, 5.517, -7.458], [-1.602, 2.77, -7.43], [-9.572, -0.004, -5.513], [-11.156, 2.768, -5.53], [-6.375, -0.01, -5.52], [-7.976, 2.756, -5.509], [-3.187, 0.004, -5.499], [-4.781, 2.764, -5.495], [0.008, -0.0, -5.507], [-1.594, 2.764, -5.489], [-11.157, 4.598, -4.866], [0.009, 1.845, -4.874], [-7.972, 4.599, -4.876], [-9.569, 1.84, -4.875], [-4.784, 4.604, -4.865], [-6.38, 1.835, -4.876], [-1.59, 4.608, -4.866], [-3.189, 1.844, -4.861], [-11.16, 4.602, -2.917], [0.0, 1.841, -2.917], [-7.971, 4.602, -2.917], [-9.565, 1.841, -2.917], [-4.783, 4.602, -2.917], [-6.377, 1.841, -2.917], [-1.594, 4.602, -2.917], [-3.188, 1.841, -2.917], [-9.565, 0.0, -2.277], [-11.16, 2.761, -2.277], [-6.377, 0.0, -2.277], [-7.971, 2.761, -2.277], [-3.188, 0.0, -2.277], [-4.783, 2.761, -2.277], [0.0, 0.0, -2.277], [-1.594, 2.761, -2.277], [-9.565, 0.0, -0.32], [-11.16, 2.761, -0.32], [-6.377, 0.0, -0.32], [-7.971, 2.761, -0.32], [-3.188, 0.0, -0.32], [-4.783, 2.761, -0.32], [0.0, 0.0, -0.32], [-1.594, 2.761, -0.32], [-11.16, 4.602, 0.32], [0.0, 1.841, 0.32], [-7.971, 4.602, 0.32], [-9.565, 1.841, 0.32], [-4.783, 4.602, 0.32], [-6.377, 1.841, 0.32], [-1.594, 4.602, 0.32], [-3.188, 1.841, 0.32], [-11.16, 4.602, 2.277], [0.0, 1.841, 2.277], [-7.971, 4.602, 2.277], [-9.565, 1.841, 2.277], [-4.783, 4.602, 2.277], [-6.377, 1.841, 2.277], [-1.594, 4.602, 2.277], [-3.188, 1.841, 2.277], [-9.565, 0.0, 2.917], [-11.16, 2.761, 2.917], [-6.377, 0.0, 2.917], [-7.971, 2.761, 2.917], [-3.188, 0.0, 2.917], [-4.783, 2.761, 2.917], [0.0, 0.0, 2.917], [-1.594, 2.761, 2.917], [-9.572, -0.023, 4.87], [-11.162, 2.751, 4.877], [-6.389, 0.017, 4.867], [-7.975, 2.756, 4.885], [-3.173, 0.012, 4.873], [-4.794, 2.781, 4.87], [0.011, -0.025, 4.868], [-1.588, 2.777, 4.863], [-11.154, 4.587, 5.537], [-0.014, 1.813, 5.474], [-7.969, 4.603, 5.518], [-9.567, 1.811, 5.502], [-4.791, 4.635, 5.49], [-6.374, 1.848, 5.531], [-1.584, 4.614, 5.536], [-3.19, 1.868, 5.483], [-0.053, 1.766, 7.403], [-4.8, 4.682, 7.422], [-11.224, 2.637, 7.994], [-3.188, 1.911, 7.413], [-7.949, 4.602, 7.467], [-6.36, 1.865, 7.515], [-1.59, 4.635, 7.521], [-12.717, 5.494, 8.251], [-4.768, 2.855, 8.062], [-3.206, 0.072, 8.058], [-7.991, 2.756, 8.081], [-1.568, 2.772, 8.062], [-9.569, 1.778, 7.449], [-6.388, 0.021, 8.169], [-9.515, 5.486, 8.188], [-11.14, 4.542, 7.52], [-4.468, 3.329, 9.927], [-3.449, 0.478, 9.927], [-8.215, 2.675, 9.972], [-1.425, 2.71, 9.98], [-10.085, 3.358, 10.588], [-6.497, 5.508, 10.14], [-11.449, 2.105, 9.883], [-9.346, 5.339, 10.166], [-3.115, 2.227, 10.732], [-4.814, 4.977, 10.973], [-11.07, 0.51, 11.074], [-7.862, 1.172, 11.318], [-7.572, 4.019, 11.452], [-0.13, 2.749, 11.505], [-1.322, 5.425, 11.557], [-11.379, 4.112, 12.035], [-5.36, 2.401, 12.695], [-10.322, 2.506, 13.169], [-8.929, 5.385, 13.742], [-5.872, 5.196, 13.772], [-2.818, 3.928, 13.667], [-12.042, 5.218, 13.704], [-2.818, 1.21, 13.696], [-7.804, 2.62, 14.223], [-0.24, 2.487, 14.73], [-5.31, 2.572, 15.612], [-0.916, 5.278, 15.963], [-4.0, 5.31, 16.08], [-10.428, 3.938, 15.923], [-10.418, 1.195, 15.957], [-7.104, 5.299, 16.086], [-2.724, 2.534, 16.485], [-7.922, 2.552, 17.147], [-0.289, 2.546, 17.761], [-8.681, 5.324, 18.26], [-11.733, 5.302, 18.219], [-5.384, 3.879, 18.325], [-5.393, 1.2, 18.358], [-2.106, 5.378, 18.401], [-10.485, 2.535, 18.746], [-2.913, 2.596, 19.482], [-8.047, 2.402, 20.062]]}}], "notes_on_the_results": {"notes": ["in cell 1 one or more of the contact's atoms have at least four N neighbours, as in their nitride, which the mixed layer's thickness can miss; the barrier is that of this reacted interface", "in cell 1 the two interfaces together hold much more N than the semiconductor's formula gives, as the search could add and remove atoms; a real contact with less N to draw on could have another barrier", "the search could add or remove atoms at the chemical potentials given, as if from a reservoir, and the interface energy includes what that gained; had the two crystals been their only source, with pure elements left over, the same cells would give 0.92 J/m², or less if those elements reacted in turn"]}, "run_times": ["structure search with the learned potential PET-MAD (185 atoms): 1,012 s on 16 vCPUs (AMD EPYC).", "r²SCAN relaxation in our DFT code (185 atoms): 535 s on 16 vCPUs (AMD EPYC).", "r²SCAN single point in our DFT code (185 atoms): 1,012 s on 16 vCPUs (AMD EPYC)."]}